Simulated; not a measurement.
{"step": "ZnF* → Zn* + F*", "face": "Ru(0001)", "about": "Part of a network of reactions for the thermal atomic layer deposition of Ru on itself. The slab was cut from the crystal at rev-vdW-DF2's lattice (a = 2.711, c = 4.276 Å), and is 6.4 Å thick, with its lowest 50% of atoms held. In rev-vdW-DF2's tests of this slab with Cl, CO and an adatom, a finer k-mesh than the energies' moved an energy of adsorption by up to 0.01 eV (0.5%), a wider cell (where the site was the same) by 0.01 eV (0.6%), and more held layers by 0.07 eV (3.3%), where the percentages are of those energies' mean size.", "method": "Plane-wave PAW DFT in our DFT code. rev-vdW-DF2 made the structures and vibrations, from starts that learned potentials proposed, and r²SCAN+rVV10, optB88-vdW and RPBE are single points on those structures. optB88-vdW is close kin to rev-vdW-DF2, so their agreement shows little, and RPBE has no dispersion, so it binds large fragments too weakly. A star marks what is adsorbed. Each fragment is alone in its cell on a clean face, where a film that grows is crowded and rough. Energies are electronic, with no zero-point energy unless they say so. The slab is Ru64, with its lowest 32 atoms held, in a cell of 1.02 nm² by 22.5 Å, with a dipole correction. Its k-mesh is 2×2 shifted for structures and 3×3 shifted for energies, which are extrapolated from a Gaussian smearing of 0.2 eV. Each energy had a search for lower electronic states. rev-vdW-DF2's also tested for a magnet, and the other methods have spin only where it found one. Wavenumbers are with the slab held still, so by the reduced mass the stretch of a bond to one of its atoms is too low, by up to about half where that atom is much the lighter. Reactants and products are each at their lowest found, and apart, from runs that aren't among those timed here. Atoms count as bonded within 1.22 times the sum of their covalent radii plus 0.1 Å, and hollows of different stacking aren't told apart.", "search": "The learned potential PET-MAD began 18 scans and 40 guesses with the bonds half made, and refined the lowest, which it also tried at 24 other places. Another learned potential climbed from 32 copies of the lowest tops. DFT tried 3 of the lowest paths, and a lower one may exist. Moves between sites and conformers are taken to be faster than the step. One calculator jumped between all these structures, which is the likely cause of any warning on its trajectory's energy.", "known_errors": ["Against 15 barriers of small molecules on Ru, Rh, Ir and NiAl, derived from measurements (three are those of functionals that match molecular beams, one of them RPBE), the mean absolute error was 0.41 eV (46% of the mean size) in rev-vdW-DF2, 0.50 (55%) in r²SCAN+rVV10, 0.35 (39%) in optB88-vdW and 0.16 (18%) in RPBE. On average rev-vdW-DF2 put the 7 from the gas 0.56 eV (77%) too low, the 5 splittings on the surface 0.29 eV (31%) too low and the 3 recombinations 0.28 eV (22%) too high. In rev-vdW-DF2, 29 differences between them of over 0.2 eV (0.87 on average) were 58% off, and 86% had the right sign. So rev-vdW-DF2 missed our pass mark (0.2 eV and 25%, with differences under 50% off and 85% right in sign). RPBE met it. Trends between faces are barely tested. No measured case had a halogen, a precursor or a large ligand, or was on Mo or a silicide.", "In all 26 whole reactions that were checked against tabulated enthalpies (of metal halides, carbonyls and RuO₄), all four methods put the way from the gaseous precursor to the film too far uphill, by a mean 1.6 to 1.9 eV a molecule (47% to 57% of the mean size). Their spread doesn't show this error, and how it's shared among the steps is unknown.", "A random 162 steps were searched again on PET-MAD alone, about three times as hard and from another seed. In rev-vdW-DF2 its top was over 0.1 eV lower (about 14% of a typical barrier) in 24, and that much higher in 11. Only 10 of the lower ones were converged saddles that lead to the products, and those were at most 0.5 eV lower.", "As a test of the program alone, VASP made r²SCAN+rVV10 single points on the same structures for 1099 steps of smaller fragments without spin. Its barriers differed from our DFT code's by a mean 0.004 eV (0.6% of their mean size), and by at most 0.03."], "outcome": "The top is a saddle that was converged on DFT's forces, with a negative curvature along its mode. DFT relaxations from its two sides gave the structures before and after it. Those could stop at 0.05 eV/Å, so either may be a shelf and no true minimum.", "top_above_the_reactants_eV": {"rev-vdW-DF2": 0.34, "r²SCAN+rVV10": 0.39, "optB88-vdW": 0.33, "RPBE": 0.66, "range": "0.33 eV, 77% of their mean size (0.06 eV without RPBE)"}, "reaction_energy_eV": {"rev-vdW-DF2": 0.11, "r²SCAN+rVV10": 0.11, "optB88-vdW": 0.12, "RPBE": 0.46, "range": "0.35 eV, 175% of their mean size (0.01 eV without RPBE)", "signs": "agree"}, "rates": {"about": "By transition-state theory, at kT/h over the highest in free energy of the top and the two sides, with no tunnelling, diffusion or count of equivalent paths. Where two fragments meet, a constant is per site, and is to be multiplied by both coverages. The adsorbate's atoms vibrate harmonically on a rigid slab, with imaginary modes and those under 50 cm⁻¹ raised to that, which understates the entropy of what is loosely bound.", "°C": [200, 300, 400], "forward": {"rev-vdW-DF2_zero_point_change_to_the_top_eV": -0.02, "rev-vdW-DF2_prefactor_over_the_top_at_300_°C_per_s": "9.7e+11", "log10_rate_constant_per_s": {"rev-vdW-DF2": [8.5, 9.1, 9.6], "r²SCAN+rVV10": [8.0, 8.7, 9.2], "optB88-vdW": [8.7, 9.3, 9.7], "RPBE": [5.1, 6.3, 7.2], "range": [3.6, 3.0, 2.5], "range_without_RPBE": [0.7, 0.6, 0.5]}}, "backward": {"rev-vdW-DF2_zero_point_change_to_the_top_eV": -0.01, "rev-vdW-DF2_prefactor_over_the_top_at_300_°C_per_s": "5.3e+12", "log10_rate_constant_per_s": {"rev-vdW-DF2": [10.4, 10.8, 11.1], "r²SCAN+rVV10": [9.8, 10.3, 10.7], "optB88-vdW": [10.6, 11.0, 11.3], "RPBE": [10.7, 11.1, 11.3], "range": [0.9, 0.8, 0.6], "range_without_RPBE": [0.8, 0.7, 0.6]}}}, "in_rev-vdW-DF2": {"apart": {"ZnF*": "Zn to 3 Ru", "Zn*": "Zn to 3 Ru", "F*": "F to 3 Ru"}, "along_the_path": {"before": {"eV_against_the_top_on_the_structures_mesh": -0.24, "parting_Zn1–F2_Å": 1.98, "bonded": "Zn to 3 Ru; F to 1 Ru"}, "top": {"eV_against_the_top_on_the_structures_mesh": 0.0, "parting_Zn1–F2_Å": 2.58, "bonded": "Zn to 2 Ru; F to 2 Ru"}, "after": {"eV_against_the_top_on_the_structures_mesh": -0.11, "parting_Zn1–F2_Å": 3.4, "bonded": "Zn to 3 Ru; F to 2 Ru"}}, "at_the_top": {"bonds_to_the_slab_Å": {"Zn1–Ru(s)": [2.53, 2.57], "F2–Ru(s)": [2.21, 2.26]}, "bader_charge_e": -0.36, "bader_charges_e": {"Zn1": 0.32, "F2": -0.68}, "work_function_eV": {"clean": 5.3, "with_it": 5.0}, "d_band_centre_of_the_bonded_atoms_when_clean_eV": -1.46, "largest_move_of_a_slab_atom_Å": 0.08, "wavenumbers_cm-1": "50i 53 80 101 158 316", "structure_Å": "Zn1 0.00 0.00 2.11; F2 -1.26 -2.23 1.81; Ru(s) 0.81 -1.16 -0.03; Ru(s) -0.63 1.26 0.01; Ru(s) -0.64 -3.46 0.02; Ru(s) -1.97 -1.17 0.01"}}, "run_times": ["a search for a fragment's poses with the learned potential PET-MAD (66 atoms): 89 s on 16 vCPUs (AMD EPYC).", "a search for a step's saddles with the learned potential PET-MAD (66 atoms): 341 s on 16 vCPUs (Intel Xeon).", "rev-vdW-DF2 search for a saddle and its ends in our DFT code, with the learned potential PET-MAD choosing the steps (66 atoms): 2,107 s on 16 vCPUs (AMD EPYC).", "rev-vdW-DF2 relaxation of a slab in our DFT code (64 atoms): 29 s on 16 vCPUs (AMD EPYC).", "rev-vdW-DF2 single point on a slab in our DFT code, with a search for lower electronic states, 3 runs (64 to 66 atoms): 16 to 615 s each on 16 vCPUs (AMD EPYC, Intel Xeon).", "r²SCAN+rVV10 single point on a slab in our DFT code, with a search for lower electronic states, 2 runs (64 to 66 atoms): 130 to 248 s each on 16 vCPUs (AMD EPYC, Intel Xeon).", "optB88-vdW single point on a slab in our DFT code, with a search for lower electronic states, 2 runs (64 to 66 atoms): 32 to 45 s each on 16 vCPUs (AMD EPYC).", "RPBE single point on a slab in our DFT code, with a search for lower electronic states, 2 runs (64 to 66 atoms): 24 to 71 s each on 16 vCPUs (AMD EPYC, Intel Xeon).", "searches for saddles and their ends with a learned potential, and not DFT (66 atoms): 12 s on one shared H100.", "rev-vdW-DF2 force constants of an adsorbate by finite differences in our DFT code (66 atoms): 269 s on 16 vCPUs (Intel Xeon)."]}